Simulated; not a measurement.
{"material": "amorphous Mg₀.₆Sc₀.₄O₁.₂ on monolayer MoTe₂", "family": "amorphous insulators on monolayer channels", "design": {"channel": "MoTe2", "host": "Mg", "guest": "Sc", "share": 0.4, "nitrogen": 0}, "what": "one periodic stack of partly crystallised Mg₀.₆Sc₀.₄O₁.₂ and monolayer MoTe₂, with two interfaces", "formula": "Mg45Mo12Sc30H8O94Te24", "method": "A stack is periodic, with one perfect trigonal prismatic sheet of 12 formula units between the two faces of a film of the insulator. The film was melted and quenched alone by the learned potential PET-MAD, with every mass set to 25 u, and four hydrogens on each face, which extra anions balance (two H₂O in an oxide). Restraints kept it within 21 Å, the anions apart, and each hydrogen on an anion near its face. That potential, with D3's dispersion, laid the sheet on the film and set the stack's height. Then r²SCAN+rVV10 relaxed its atoms for up to about eight steps at Γ, and r²SCAN at one other k-point lined up the sheet and the film's middle by the potentials at their atoms. The insulator's edges are medians over 6 cells of the glass alone, which PET-MAD quenched and r²SCAN relaxed. They are from PBE0 with 1/ε∞ of exact exchange, in one snapshot of PET-MAD's zero-point and 300 K vibrations. The sheet is cut from the 2H crystal, as r²SCAN+rVV10 relaxes that. Its edges are the free sheet's in HSE06, each moved as spin–orbit coupling moves r²SCAN's. The code is our DFT code, but for the crystal, the spin–orbit shifts and the glass's ε∞, which are VASP's.", "check_against_measurements": {"summary": "This method failed its check, against 20 barriers for holes by photoemission on MoS₂ and WS₂ of one or more layers. A change of insulator was 1.31 eV off (root mean square), where 0.5 was allowed and predicting no change gives 1.28. The values were 1.0 eV off, and the worst, one each of TiO₂ and ZnO, 2.5 eV. Three changes of channel on silica were 0.95 eV off, against 0.57. Six conduction edges by internal photoemission were from 0.4 eV too low to 1.4 eV too high. These figures are from before hydrogen was tethered to the anions in the melt. The channel's gap, which the barrier for electrons subtracts, is unchecked, as are the density, the permittivity and the bonds.", "properties": {}}, "caveats": ["The barriers rest on the dipoles of the film's faces, which the potential and the assumed amount of hydrogen set, and the standard errors leave that out. The potential feels no long-range field, and nothing keeps a film unpolarised. So a stack's barriers are for the film's middle, between faces whose own can differ by 2 eV. An insulator that is grown on a sheet may meet it quite differently, and its screening of the sheet's gap isn't included.", "A stack has a gap if r²SCAN gives it over 0.3 eV at its one k-point. The others are averaged in, and the mean is unsound if they are the majority.", "By our own rule, a cell is partly crystallised if its cations' strongest Bragg peak is over half a perfect crystal's. Glassy ones have 0.15 to 0.4 of it, and some lie between.", "The hybrid's gaps of these glasses can miss those of real films by about 2 eV either way. Silica's is 9.9 eV against a measured 8.9 (Afanas'ev and Stesmans, 2000).", "The quick quench leaves defects in some films, such as molecules of water, or silicon with under four anions."], "this_stack": {"electron_barrier_ev": 2.854, "hole_barrier_ev": 1.643, "r2scan_gap_at_one_k_point_ev": 1.457}, "mean_of_all_stacks": {"electron_barrier_ev": 2.677, "hole_barrier_ev": 1.82, "percent_with_a_gap": 100.0}, "partly_crystallised": true, "strongest_bragg_peak_of_the_cations": 0.668, "closest_pair_across_without_hydrogen": {"atoms": "Te–O", "angstrom": 2.97}, "hydrogens_on_no_anion": 0, "oxygens_with_two_or_more_hydrogens": 0, "quench_ps": 15.6, "structure_from_learned_potential": {"lattice_angstrom": [[12.271, 0.0, 0.0], [-6.135, 10.627, 0.0], [0.0, 0.0, 23.955]], "sites_fractional": [["Mo", 0.1698, 0.6566, 0.0803], ["Te", 0.8386, 0.3237, 0.0107], ["Te", 0.8382, 0.3244, 0.1549], ["Mo", 0.3339, 0.9889, 0.0783], ["Te", 0.002, 0.656, 0.0056], ["Te", 0.006, 0.6604, 0.1567], ["Mo", 0.1697, 0.1552, 0.0808], ["Te", 0.8358, 0.8239, 0.005], ["Te", 0.8373, 0.8236, 0.1559], ["Mo", 0.3362, 0.4911, 0.0811], ["Te", 0.0036, 0.1572, 0.006], ["Te", 0.0067, 0.156, 0.1558], ["Mo", 0.502, 0.8223, 0.0791], ["Te", 0.171, 0.4898, 0.0055], ["Te", 0.1721, 0.4936, 0.1569], ["Mo", 0.5038, 0.3237, 0.0812], ["Te", 0.1675, 0.9899, 0.004], ["Te", 0.1699, 0.9884, 0.1553], ["Mo", 0.6707, 0.6573, 0.0809], ["Te", 0.3368, 0.3235, 0.0075], ["Te", 0.3368, 0.3235, 0.1556], ["Mo", 0.8374, 0.9905, 0.0806], ["Te", 0.503, 0.6544, 0.005], ["Te", 0.5046, 0.6581, 0.1553], ["Mo", 0.6662, 0.1549, 0.0817], ["Te", 0.3355, 0.8222, 0.0037], ["Te", 0.337, 0.8246, 0.1542], ["Mo", 0.8381, 0.494, 0.083], ["Te", 0.5038, 0.157, 0.0048], ["Te", 0.4958, 0.1535, 0.154], ["Mo", 0.0026, 0.8239, 0.0804], ["Te", 0.6709, 0.4896, 0.0073], ["Te", 0.6695, 0.4906, 0.1573], ["Mo", 0.0088, 0.3247, 0.0823], ["Te", 0.6703, 0.9919, 0.0053], ["Te", 0.6675, 0.9856, 0.1541], ["Sc", 0.8078, 0.3027, 0.2912], ["Mg", 0.8314, 0.7973, 0.3428], ["O", 0.2683, 0.4614, 0.5313], ["Sc", 0.707, 0.074, 0.4685], ["Mg", 0.7794, 0.7388, 0.8416], ["O", 0.9096, 0.6915, 0.3793], ["Mg", 0.0041, 0.8863, 0.6635], ["O", 0.469, 0.3235, 0.8891], ["O", 0.9359, 0.9949, 0.6056], ["Sc", 0.0006, 0.6898, 0.7856], ["Mg", 0.0099, 0.1988, 0.8517], ["Sc", 0.1408, 0.4211, 0.7186], ["Mg", 0.9564, 0.0893, 0.4495], ["O", 0.8262, 0.3209, 0.7801], ["O", 0.2858, 0.2424, 0.5741], ["O", 0.3167, 0.9384, 0.541], ["O", 0.9287, 0.4999, 0.6421], ["O", 0.3036, 0.7824, 0.695], ["O", 0.1533, 0.4612, 0.4144], ["O", 0.9543, 0.8126, 0.8229], ["O", 0.4659, 0.4019, 0.2952], ["O", 0.7786, 0.4666, 0.5254], ["Sc", 0.9672, 0.3285, 0.3958], ["Mg", 0.3489, 0.1398, 0.614], ["O", 0.1711, 0.9925, 0.6103], ["Mg", 0.2399, 0.8955, 0.7295], ["O", 0.906, 0.9315, 0.4058], ["Mg", 0.2202, 0.325, 0.3816], ["Mg", 0.2799, 0.416, 0.8279], ["Sc", 0.1069, 0.095, 0.5598], ["O", 0.388, 0.6425, 0.286], ["Mg", 0.6557, 0.4659, 0.7884], ["O", 0.5236, 0.9332, 0.3228], ["O", 0.8385, 0.088, 0.8126], ["O", 0.3964, 0.9669, 0.4306], ["Mg", 0.377, 0.4861, 0.2725], ["O", 0.5711, 0.5427, 0.7446], ["O", 0.2558, 0.6746, 0.4876], ["O", 0.4504, 0.8228, 0.7937], ["Mg", 0.7273, 0.874, 0.6639], ["Mg", 0.8462, 0.087, 0.5781], ["O", 0.059, 0.0784, 0.8219], ["Mg", 0.1624, 0.1825, 0.7576], ["Mg", 0.5797, 0.844, 0.5614], ["Sc", 0.8546, 0.8383, 0.5532], ["Mg", 0.0417, 0.2781, 0.2936], ["O", 0.1028, 0.3497, 0.7967], ["O", 0.7836, 0.7165, 0.4835], ["Sc", 0.8453, 0.3498, 0.5089], ["O", 0.8163, 0.5545, 0.7466], ["Mg", 0.6863, 0.2959, 0.3962], ["O", 0.843, 0.0338, 0.7044], ["O", 0.0317, 0.9372, 0.5126], ["O", 0.5705, 0.2819, 0.7878], ["O", 0.4011, 0.7423, 0.5912], ["O", 0.3298, 0.3014, 0.7853], ["O", 0.9642, 0.2891, 0.6892], ["O", 0.376, 0.4423, 0.4266], ["O", 0.6542, 0.4484, 0.4205], ["Sc", 0.9004, 0.9586, 0.7648], ["O", 0.3752, 0.6992, 0.3875], ["Sc", 0.1139, 0.8394, 0.5521], ["O", 0.2053, 0.3031, 0.69], ["O", 0.6281, 0.0681, 0.7507], ["Mg", 0.1214, 0.8446, 0.3309], ["Mg", 0.5296, 0.5041, 0.8894], ["O", 0.8622, 0.1526, 0.2737], ["O", 0.5212, 0.4559, 0.5177], ["O", 0.6897, 0.8171, 0.8136], ["Mg", 0.9484, 0.5595, 0.3481], ["O", 0.9128, 0.4615, 0.4269], ["Sc", 0.4594, 0.0887, 0.5009], ["O", 0.678, 0.7634, 0.5921], ["Sc", 0.704, 0.82, 0.4444], ["O", 0.7969, 0.9787, 0.5079], ["O", 0.6624, 0.224, 0.4717], ["Mg", 0.8262, 0.4117, 0.7094], ["O", 0.0252, 0.1991, 0.3699], ["O", 0.8299, 0.81, 0.7055], ["O", 0.5314, 0.7049, 0.4873], ["Mg", 0.7358, 0.6299, 0.6988], ["O", 0.1834, 0.3059, 0.8917], ["Sc", 0.631, 0.1258, 0.6107], ["Sc", 0.8341, 0.5899, 0.4532], ["O", 0.4451, 0.2671, 0.6761], ["Sc", 0.3601, 0.8549, 0.3635], ["Mg", 0.7157, 0.0289, 0.3338], ["O", 0.9548, 0.3152, 0.8892], ["Sc", 0.3358, 0.1017, 0.3876], ["O", 0.6423, 0.6958, 0.3813], ["O", 0.5561, 0.0429, 0.8603], ["O", 0.7226, 0.8719, 0.3021], ["Sc", 0.5173, 0.6784, 0.7803], ["O", 0.8093, 0.231, 0.5737], ["O", 0.5225, 0.2155, 0.3538], ["O", 0.1614, 0.7199, 0.5945], ["O", 0.7696, 0.428, 0.3203], ["O", 0.1784, 0.513, 0.6414], ["Sc", 0.5645, 0.5763, 0.5814], ["O", 0.938, 0.7573, 0.5962], ["O", 0.405, 0.2054, 0.4665], ["Sc", 0.5028, 0.9081, 0.7125], ["O", 0.0675, 0.7775, 0.7058], ["O", 0.5548, 0.981, 0.5202], ["Mg", 0.0877, 0.3295, 0.5107], ["Mg", 0.3808, 0.848, 0.4919], ["Sc", 0.0954, 0.6429, 0.6693], ["Sc", 0.3346, 0.3188, 0.4956], ["O", 0.1344, 0.2037, 0.4809], ["O", 0.6807, 0.53, 0.6263], ["O", 0.3136, 0.97, 0.3209], ["Mg", 0.5991, 0.4015, 0.3374], ["Mg", 0.2447, 0.3693, 0.6083], ["O", 0.0594, 0.0372, 0.7134], ["O", 0.0833, 0.5558, 0.7501], ["O", 0.2889, 0.0391, 0.8664], ["O", 0.965, 0.5675, 0.8501], ["O", 0.44, 0.5638, 0.8479], ["Mg", 0.2706, 0.6921, 0.7701], ["O", 0.4205, 0.5059, 0.6367], ["Mg", 0.1103, 0.9617, 0.8477], ["Mg", 0.3882, 0.6453, 0.6646], ["O", 0.7769, 0.2119, 0.3646], ["O", 0.2516, 0.1899, 0.3543], ["O", 0.6804, 0.9574, 0.4095], ["O", 0.5279, 0.2123, 0.5694], ["Mg", 0.8506, 0.5728, 0.5926], ["O", 0.2009, 0.7999, 0.8033], ["O", 0.0029, 0.9011, 0.3018], ["O", 0.9936, 0.4113, 0.3152], ["Mg", 0.5658, 0.5488, 0.4388], ["Mg", 0.6649, 0.2114, 0.8259], ["Sc", 0.3963, 0.1991, 0.821], ["Sc", 0.3781, 0.9461, 0.8353], ["Mg", 0.4941, 0.0765, 0.3034], ["O", 0.3767, 0.0452, 0.7652], ["Sc", 0.984, 0.4275, 0.819], ["O", 0.6743, 0.9876, 0.6194], ["O", 0.7231, 0.3284, 0.8918], ["O", 0.6407, 0.1668, 0.2556], ["Sc", 0.227, 0.5709, 0.3347], ["O", 0.6806, 0.2674, 0.6694], ["Mg", 0.9991, 0.8441, 0.4406], ["O", 0.3269, 0.5628, 0.7446], ["Mg", 0.597, 0.3519, 0.4977], ["Mg", 0.8134, 0.5101, 0.8909], ["Sc", 0.2249, 0.5992, 0.5648], ["Mg", 0.3394, 0.8623, 0.6132], ["O", 0.0208, 0.7084, 0.4843], ["Mg", 0.5248, 0.1672, 0.7183], ["Sc", 0.0684, 0.0416, 0.354], ["Mg", 0.9741, 0.3658, 0.6147], ["O", 0.0329, 0.4569, 0.5334], ["O", 0.9075, 0.2266, 0.4689], ["O", 0.2149, 0.3995, 0.3065], ["Sc", 0.4081, 0.3969, 0.7077], ["Sc", 0.3487, 0.5856, 0.4557], ["Mg", 0.5349, 0.7611, 0.334], ["Mg", 0.645, 0.9595, 0.8231], ["Mg", 0.0111, 0.1452, 0.6657], ["O", 0.1484, 0.9572, 0.3974], ["O", 0.0478, 0.2384, 0.5871], ["O", 0.1504, 0.6924, 0.3416], ["O", 0.5517, 0.7773, 0.7002], ["Mg", 0.5975, 0.346, 0.6285], ["O", 0.4606, 0.02, 0.6549], ["O", 0.7, 0.5638, 0.8615], ["Sc", 0.8175, 0.1623, 0.7413], ["Mg", 0.0798, 0.5863, 0.4651], ["H", 0.8474, 0.1093, 0.2386], ["H", 0.396, 0.3209, 0.3079], ["H", 0.6494, 0.1092, 0.2313], ["H", 0.737, 0.8802, 0.2625], ["H", 0.2204, 0.2617, 0.909], ["H", 0.7792, 0.3027, 0.9079], ["H", 0.0196, 0.3569, 0.917], ["H", 0.5258, 0.3021, 0.9077]]}, "structure_after_r2scan": {"lattice_angstrom": [[12.271, 0.0, 0.0], [-6.135, 10.627, 0.0], [0.0, 0.0, 23.955]], "sites_fractional": [["Mo", 0.1535, 0.6122, 0.0808], ["Te", 0.8217, 0.2792, 0.0102], ["Te", 0.8259, 0.2834, 0.1524], ["Mo", 0.3185, 0.947, 0.0779], ["Te", 0.9876, 0.614, 0.0054], ["Te", 0.9903, 0.6163, 0.1574], ["Mo", 0.1524, 0.1081, 0.08], ["Te", 0.8212, 0.7812, 0.007], ["Te", 0.8233, 0.782, 0.1561], ["Mo", 0.3217, 0.4477, 0.0811], ["Te", 0.9879, 0.1128, 0.0045], ["Te", 0.992, 0.113, 0.1553], ["Mo", 0.4898, 0.7796, 0.0805], ["Te", 0.1585, 0.449, 0.0053], ["Te", 0.1564, 0.4484, 0.1568], ["Mo", 0.4905, 0.2796, 0.0812], ["Te", 0.1516, 0.9446, 0.0029], ["Te", 0.156, 0.9454, 0.1563], ["Mo", 0.6552, 0.6126, 0.0821], ["Te", 0.3219, 0.2784, 0.0075], ["Te", 0.3203, 0.2774, 0.1551], ["Mo", 0.8206, 0.9495, 0.081], ["Te", 0.4902, 0.6117, 0.0059], ["Te", 0.4894, 0.6135, 0.1562], ["Mo", 0.6488, 0.1091, 0.0816], ["Te", 0.3217, 0.7785, 0.005], ["Te", 0.3216, 0.7817, 0.1547], ["Mo", 0.8231, 0.4526, 0.0819], ["Te", 0.4887, 0.1145, 0.0034], ["Te", 0.4796, 0.1085, 0.1547], ["Mo", 0.9904, 0.7812, 0.0809], ["Te", 0.6567, 0.4488, 0.0075], ["Te", 0.6549, 0.4462, 0.1579], ["Mo", 0.9959, 0.2813, 0.0805], ["Te", 0.6541, 0.9478, 0.0049], ["Te", 0.6526, 0.9451, 0.1565], ["Sc", 0.8137, 0.3149, 0.2888], ["Mg", 0.8353, 0.8098, 0.3443], ["O", 0.2701, 0.4708, 0.5301], ["Sc", 0.7141, 0.0906, 0.4739], ["Mg", 0.7797, 0.7414, 0.8362], ["O", 0.9068, 0.7021, 0.3801], ["Mg", 0.0066, 0.894, 0.6629], ["O", 0.4757, 0.3316, 0.8911], ["O", 0.9403, 0.0022, 0.6066], ["Sc", 0.0037, 0.6965, 0.7852], ["Mg", 0.011, 0.2046, 0.8513], ["Sc", 0.1435, 0.4292, 0.7187], ["Mg", 0.9551, 0.0998, 0.4485], ["O", 0.8293, 0.3266, 0.7809], ["O", 0.2882, 0.2527, 0.5738], ["O", 0.319, 0.9412, 0.54], ["O", 0.9306, 0.5067, 0.6422], ["O", 0.3051, 0.7899, 0.695], ["O", 0.1561, 0.4748, 0.4123], ["O", 0.9569, 0.8195, 0.8223], ["O", 0.4725, 0.4135, 0.2924], ["O", 0.78, 0.4779, 0.5253], ["Sc", 0.9694, 0.3409, 0.3951], ["Mg", 0.3513, 0.1513, 0.6146], ["O", 0.1749, 0.0013, 0.6092], ["Mg", 0.2423, 0.9038, 0.7287], ["O", 0.912, 0.9433, 0.406], ["Mg", 0.2232, 0.3362, 0.3814], ["Mg", 0.2797, 0.4208, 0.8298], ["Sc", 0.1089, 0.103, 0.5593], ["O", 0.3876, 0.6541, 0.2818], ["Mg", 0.658, 0.4707, 0.7883], ["O", 0.5307, 0.943, 0.3238], ["O", 0.8414, 0.094, 0.812], ["O", 0.4102, 0.9745, 0.432], ["Mg", 0.3823, 0.4988, 0.2741], ["O", 0.5743, 0.5506, 0.746], ["O", 0.2566, 0.6853, 0.4868], ["O", 0.4517, 0.8301, 0.7931], ["Mg", 0.7304, 0.8797, 0.6655], ["Mg", 0.8492, 0.094, 0.5815], ["O", 0.0642, 0.0863, 0.8223], ["Mg", 0.1679, 0.1899, 0.758], ["Mg", 0.5832, 0.8543, 0.5647], ["Sc", 0.8563, 0.8466, 0.5527], ["Mg", 0.0466, 0.288, 0.2942], ["O", 0.1061, 0.3577, 0.7976], ["O", 0.7748, 0.7233, 0.4838], ["Sc", 0.8485, 0.3629, 0.5089], ["O", 0.8196, 0.5604, 0.7476], ["Mg", 0.6897, 0.305, 0.3963], ["O", 0.85, 0.0429, 0.7045], ["O", 0.0335, 0.9453, 0.5123], ["O", 0.5733, 0.2875, 0.7895], ["O", 0.4026, 0.752, 0.5918], ["O", 0.3336, 0.3096, 0.787], ["O", 0.9661, 0.2986, 0.6897], ["O", 0.3779, 0.4541, 0.4261], ["O", 0.6574, 0.4565, 0.4186], ["Sc", 0.9057, 0.9683, 0.7654], ["O", 0.3725, 0.705, 0.3838], ["Sc", 0.1174, 0.8475, 0.5511], ["O", 0.2079, 0.3108, 0.6908], ["O", 0.6293, 0.0725, 0.7512], ["Mg", 0.1294, 0.8591, 0.3295], ["Mg", 0.5313, 0.5107, 0.887], ["O", 0.8693, 0.1625, 0.2726], ["O", 0.5242, 0.4698, 0.5163], ["O", 0.6895, 0.8232, 0.8136], ["Mg", 0.9484, 0.5731, 0.3481], ["O", 0.9144, 0.4722, 0.4263], ["Sc", 0.4569, 0.0929, 0.5014], ["O", 0.6789, 0.7689, 0.5924], ["Sc", 0.6985, 0.8322, 0.4462], ["O", 0.8006, 0.9888, 0.5106], ["O", 0.6666, 0.2361, 0.4718], ["Mg", 0.8297, 0.4171, 0.7094], ["O", 0.0287, 0.2095, 0.3699], ["O", 0.8322, 0.8164, 0.7077], ["O", 0.5225, 0.7525, 0.4867], ["Mg", 0.7393, 0.6365, 0.7001], ["O", 0.1838, 0.3077, 0.8946], ["Sc", 0.6296, 0.1292, 0.6084], ["Sc", 0.8334, 0.6016, 0.454], ["O", 0.4486, 0.2764, 0.6772], ["Sc", 0.3653, 0.8658, 0.3651], ["Mg", 0.7231, 0.0412, 0.3356], ["O", 0.9555, 0.3197, 0.8895], ["Sc", 0.3418, 0.117, 0.3868], ["O", 0.6343, 0.7058, 0.3834], ["O", 0.5581, 0.0489, 0.8609], ["O", 0.7268, 0.8803, 0.3031], ["Sc", 0.5169, 0.6857, 0.7802], ["O", 0.8094, 0.236, 0.5716], ["O", 0.5278, 0.2263, 0.3524], ["O", 0.161, 0.7268, 0.5946], ["O", 0.776, 0.4418, 0.3161], ["O", 0.1816, 0.5212, 0.6412], ["Sc", 0.5704, 0.5809, 0.5841], ["O", 0.9394, 0.7652, 0.5956], ["O", 0.4066, 0.2145, 0.4657], ["Sc", 0.5058, 0.9147, 0.7106], ["O", 0.0691, 0.7842, 0.7058], ["O", 0.5646, 0.0045, 0.5279], ["Mg", 0.0883, 0.3375, 0.5112], ["Mg", 0.4042, 0.8519, 0.4938], ["Sc", 0.0974, 0.6499, 0.6691], ["Sc", 0.3358, 0.3298, 0.4956], ["O", 0.1357, 0.2129, 0.4806], ["O", 0.6837, 0.5352, 0.6282], ["O", 0.3207, 0.9809, 0.3214], ["Mg", 0.6054, 0.4107, 0.3348], ["Mg", 0.2469, 0.3792, 0.6084], ["O", 0.0651, 0.0444, 0.714], ["O", 0.0851, 0.5625, 0.7503], ["O", 0.2916, 0.0454, 0.8678], ["O", 0.9708, 0.5756, 0.8506], ["O", 0.4385, 0.5699, 0.8483], ["Mg", 0.2725, 0.6999, 0.7697], ["O", 0.4234, 0.5128, 0.6373], ["Mg", 0.1142, 0.9674, 0.8468], ["Mg", 0.3884, 0.6517, 0.664], ["O", 0.7827, 0.2273, 0.362], ["O", 0.2561, 0.2021, 0.3534], ["O", 0.6978, 0.9827, 0.4123], ["O", 0.5277, 0.221, 0.5696], ["Mg", 0.8534, 0.5811, 0.5933], ["O", 0.2037, 0.8081, 0.8032], ["O", 0.0079, 0.9135, 0.3016], ["O", 0.9996, 0.4218, 0.3132], ["Mg", 0.5669, 0.5511, 0.4347], ["Mg", 0.6688, 0.2176, 0.8272], ["Sc", 0.3991, 0.2058, 0.8225], ["Sc", 0.3804, 0.9525, 0.8343], ["Mg", 0.5015, 0.0862, 0.304], ["O", 0.3778, 0.0536, 0.7659], ["Sc", 0.9879, 0.435, 0.819], ["O", 0.6768, 0.9948, 0.6238], ["O", 0.7301, 0.337, 0.8935], ["O", 0.6456, 0.1732, 0.254], ["Sc", 0.2234, 0.5797, 0.3322], ["O", 0.6837, 0.2722, 0.6701], ["Mg", 0.0049, 0.8561, 0.4397], ["O", 0.3289, 0.5707, 0.744], ["Mg", 0.5971, 0.3589, 0.4977], ["Mg", 0.8178, 0.5184, 0.8896], ["Sc", 0.2259, 0.6081, 0.5637], ["Mg", 0.3391, 0.8697, 0.6129], ["O", 0.0202, 0.7176, 0.4837], ["Mg", 0.5276, 0.1729, 0.719], ["Sc", 0.0724, 0.053, 0.3546], ["Mg", 0.9762, 0.373, 0.6144], ["O", 0.0352, 0.4668, 0.5333], ["O", 0.9112, 0.2399, 0.4679], ["O", 0.2195, 0.4094, 0.306], ["Sc", 0.411, 0.4057, 0.7086], ["Sc", 0.3474, 0.5976, 0.4532], ["Mg", 0.5341, 0.77, 0.3314], ["Mg", 0.6463, 0.9662, 0.8221], ["Mg", 0.0179, 0.1545, 0.6664], ["O", 0.1554, 0.9692, 0.3969], ["O", 0.0496, 0.2471, 0.5878], ["O", 0.1473, 0.7012, 0.34], ["O", 0.553, 0.7817, 0.7003], ["Mg", 0.6012, 0.351, 0.63], ["O", 0.4619, 0.0268, 0.6551], ["O", 0.7025, 0.5703, 0.8618], ["Sc", 0.8181, 0.1685, 0.7404], ["Mg", 0.0819, 0.5985, 0.4638], ["H", 0.858, 0.1134, 0.2396], ["H", 0.4024, 0.3325, 0.3053], ["H", 0.6551, 0.11, 0.2342], ["H", 0.7456, 0.8928, 0.2638], ["H", 0.2184, 0.2555, 0.905], ["H", 0.7914, 0.3144, 0.9064], ["H", 0.0199, 0.3588, 0.9177], ["H", 0.5438, 0.3195, 0.904]]}, "definitions": "The barrier for holes is the channel's valence edge less the insulator's, and that for electrons is the insulator's conduction edge less the channel's. By our own rule, the glass's valence edge passes over one filled level for every 20 anions, which in oxides usually puts it 0.2 to 0.7 eV under the highest, and with nitrogen can put it further. Its conduction edge passes over up to as many empty levels that are spread over fewer than ten atoms.", "run_times": ["r²SCAN and HSE06 on the channel in our DFT code, 2 runs (3 to 12 atoms): 17 to 235 s each on 16 vCPUs (AMD EPYC, Intel Xeon).", "melt, quench and vibrations of the glass with PET-MAD, 6 runs (121 atoms): 1,260 to 1,463 s each on 4 vCPUs (Intel Xeon).", "r²SCAN relaxation of the glass in our DFT code, 6 runs (121 atoms): 121 to 938 s each on 16 vCPUs (AMD EPYC).", "levels of the glass in our DFT code, once with HSE06 and twice with dielectric-dependent PBE0, 6 runs (121 atoms): 305 to 726 s each on 16 vCPUs (AMD EPYC, Intel Xeon).", "melt and quench of the film with PET-MAD, 16 runs (177 atoms): 2,925 to 3,679 s each on 4 vCPUs (AMD EPYC).", "relaxation of the sheet on the film with PET-MAD and D3, 16 runs (213 atoms): 441 to 1,087 s each on 4 vCPUs (AMD EPYC, Intel Xeon).", "r²SCAN+rVV10 relaxation of the stack in our DFT code, 16 runs (213 atoms): 95 to 365 s each on 16 vCPUs (AMD EPYC, Intel Xeon)."]}